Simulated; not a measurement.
{"step": "HCOOH* → HCO* + OH*", "covered_by": "F*, 8 in the cell, or 7.1 a nm²", "face": "Mo(110)", "about": "Part of a network of reactions for the thermal atomic layer deposition of Mo on itself. The slab was cut from the crystal at rev-vdW-DF2's lattice (a = 3.149 Å), and is 6.7 Å thick, with its lowest 50% of atoms held. In rev-vdW-DF2's tests of this slab with Cl, CO and an adatom, a finer k-mesh than the energies' moved an energy of adsorption by up to 0.03 eV (1.5%), a wider cell (where the site was the same) by 0.02 eV (0.8%), and more held layers by 0.02 eV (0.9%), where the percentages are of those energies' mean size. ", "method": "Plane-wave PAW DFT in our DFT code. rev-vdW-DF2 made the structures and vibrations, from starts that learned potentials proposed, and r²SCAN+rVV10, optB88-vdW and RPBE are single points on those structures. optB88-vdW is close kin to rev-vdW-DF2, so their agreement shows little. RPBE has no dispersion, so it binds large fragments too weakly, to the slab and to each other. A star marks what is adsorbed. Energies are electronic, with no zero-point energy unless they say so. PET-MAD ran with D3 dispersion. The slab is Mo64, with its lowest 32 atoms held, in a cell of 1.12 nm² by 22.5 Å, with a dipole correction. Its k-mesh is 2×2 shifted for structures and 3×3 for energies, which are extrapolated from a Gaussian smearing of 0.2 eV. Each energy had a search for lower electronic states. rev-vdW-DF2's also tested for a magnet, and the other methods have spin only where it found one. In a bond or a structure the slab's atoms are marked (s) and the layer's (l), and z is from the slab's highest atom under the layer alone. Atoms count as bonded within 1.22 times the sum of their covalent radii plus 0.1 Å, and hollows of different stacking aren't told apart. Wavenumbers are with the slab held still, so by the reduced mass the stretch of a bond to one of its atoms is too low, by up to about half where that atom is much the lighter. The layer is held still too, so the stretch of a heavy atom's bond to one of its light atoms can be several times too low. The layer's copies are spectators, and whatever the equation names is added to them. Every structure has that same count, which stay whole on the slab but are arranged anew, and its energy is taken against the layer alone, as its own search arranged it, which needn't be the lowest way. What is added can squeeze the spectators into the rest of a small cell, which can cost more than on a wide face at this coverage. Only a metal atom that is added, bare or in a complex, may bond to spectators, and not if one of its ligands is their like. Any other bond to one counts as another species, and so as another step. Whether such a layer would form, or last at a process's temperature, isn't tested here. Each reactant and product is at its lowest found, in a cell of its own with the whole layer.", "the_layer_alone_in_rev-vdW-DF2": {"copies_by_their_bonds": {"F to 2 Mo": 8}}, "search": "The learned potential PET-MAD began 18 scans and 40 guesses with the bonds half made, tried tops in 64 further arrangements of the spectators, and refined the lowest. DFT tried 3 of its lowest paths, and a lower one may exist. Moves between sites, of the spectators too, are taken to be faster than the step.", "known_errors": ["Against 15 barriers of small molecules on Ru, Rh, Ir and NiAl, derived from measurements (three are those of functionals that match molecular beams, one of them RPBE), the mean absolute error was 0.41 eV (46% of the mean size) in rev-vdW-DF2, 0.50 (55%) in r²SCAN+rVV10, 0.35 (39%) in optB88-vdW and 0.16 (18%) in RPBE. On average rev-vdW-DF2 put the 7 from the gas 0.56 eV (77%) too low, the 5 splittings on the surface 0.29 eV (31%) too low and the 3 recombinations 0.28 eV (22%) too high. In rev-vdW-DF2, 29 differences between them of over 0.2 eV (0.87 on average) were 58% off, and 86% had the right sign. So rev-vdW-DF2 missed our pass mark (0.2 eV and 25%, with differences under 50% off and 85% right in sign). RPBE met it. Trends between faces are barely tested. No measured case had a halogen, a precursor or a large ligand, or was on Mo or a silicide.", "That check is of clean faces. Among spectators only two values were checked, water's binding among O on Ru and CO's barrier to burning among O on Rh (with 0.44 of a layer, against the measured 0.5), and the mean absolute error was 0.18 eV (20% of the mean size) in rev-vdW-DF2, 0.33 (37%) in r²SCAN+rVV10, 0.18 (21%) in optB88-vdW and 0.27 (30%) in RPBE. These are too few for a pass.", "A lower arrangement may exist. A fragment that is no step's reactant has seldom had such a start.", "Of 161 random states and tops on covered faces, a search twice as long from another seed found one lower by over 0.1 eV for 29 (18%), by 1.12 eV at most, and only a higher one for 25. It found one for 1 of the 2 that had none.", "In 14 random cases with no spin in the narrower cells, VASP's r²SCAN+rVV10 gave the saddles' heights over their two ends within 0.008 eV of this program's on average (1.0% of their mean size), and 0.04 eV at worst."], "outcome": "The top is a saddle that was converged on DFT's forces, with a negative curvature along its mode. DFT relaxations from its two sides gave the structures before and after it. Those could stop at 0.05 eV/Å, so either may be a shelf and no true minimum.", "top_above_the_reactants_eV": {"covered": {"rev-vdW-DF2": 0.48, "r²SCAN+rVV10": 0.61, "optB88-vdW": 0.44, "RPBE": 0.4, "range": "0.21 eV, 44% of their mean size (0.17 eV without RPBE)"}, "clean": {"rev-vdW-DF2": 0.25, "r²SCAN+rVV10": 0.28, "optB88-vdW": 0.22, "RPBE": 0.21}}, "top_above_the_free_molecule_eV": {"covered": {"rev-vdW-DF2": -0.88, "r²SCAN+rVV10": -1.28, "optB88-vdW": -0.89, "RPBE": 0.4, "range": "1.68 eV, 195% of their mean size (0.40 eV without RPBE)", "signs": "differ, but only by RPBE's"}, "clean": {"rev-vdW-DF2": -1.44, "r²SCAN+rVV10": -1.65, "optB88-vdW": -1.5, "RPBE": -0.46}}, "top_above_the_products_eV": {"covered": {"rev-vdW-DF2": 1.62, "r²SCAN+rVV10": 1.8, "optB88-vdW": 1.57, "RPBE": 1.5, "range": "0.30 eV, 18% of their mean size (0.23 eV without RPBE)"}, "clean": {"rev-vdW-DF2": 1.75, "r²SCAN+rVV10": 1.91, "optB88-vdW": 1.72, "RPBE": 1.6}}, "reaction_energy_eV": {"covered": {"rev-vdW-DF2": -1.14, "r²SCAN+rVV10": -1.19, "optB88-vdW": -1.14, "RPBE": -1.1, "range": "0.09 eV, 8% of their mean size (0.05 eV without RPBE)", "signs": "agree"}, "clean": {"rev-vdW-DF2": -1.5, "r²SCAN+rVV10": -1.63, "optB88-vdW": -1.49, "RPBE": -1.39}}, "rise_of_the_top_from_the_clean_face_eV": {"rev-vdW-DF2": 0.56, "r²SCAN+rVV10": 0.37, "optB88-vdW": 0.61, "RPBE": 0.85, "range": "0.48 eV, 80% of their mean size (0.24 eV without RPBE)", "signs": "agree"}, "rates": {"about": "By transition-state theory, at kT/h over the highest in free energy of the top and the two sides, with no tunnelling, diffusion or count of equivalent paths. Where two fragments meet, a constant is per site, and is to be multiplied by both coverages. The adsorbate's atoms vibrate harmonically on a rigid slab, with imaginary modes and those under 50 cm⁻¹ raised to that, which understates the entropy of what is loosely bound. They leave out the layer's own vibrations and the entropy of its arrangements.", "°C": [200, 300, 400], "forward": {"rev-vdW-DF2_zero_point_change_to_the_top_eV": -0.07, "rev-vdW-DF2_prefactor_over_the_top_at_300_°C_per_s": "1.1e+13", "log10_rate_constant_per_s": {"rev-vdW-DF2": [8.6, 9.5, 10.1], "r²SCAN+rVV10": [7.2, 8.3, 9.1], "optB88-vdW": [9.1, 9.8, 10.4], "RPBE": [9.4, 10.1, 10.6], "range": [2.2, 1.8, 1.5], "range_without_RPBE": [1.9, 1.5, 1.3]}}, "backward": {"rev-vdW-DF2_zero_point_change_to_the_top_eV": 0.01, "rev-vdW-DF2_prefactor_over_the_top_at_300_°C_per_s": "7.9e+12", "log10_rate_constant_per_s": {"rev-vdW-DF2": [-4.4, -1.4, 0.8], "r²SCAN+rVV10": [-6.4, -3.0, -0.6], "optB88-vdW": [-4.0, -1.0, 1.1], "RPBE": [-3.2, -0.4, 1.6], "range": [3.2, 2.6, 2.2], "range_without_RPBE": [2.4, 2.0, 1.7]}}, "from_the_gas": {"about": "Of an ideal gas that is trapped at every collision, and then either leaves or takes this step, on 15 sites a nm². It assumes a free way to where the path begins, which may be a ready hole in the layer, so the real chance may be orders of magnitude lower.", "collisions_per_site_and_s_at_10_Pa": [12000.0, 11000.0, 10000.0], "log10_chance_per_collision_if_the_way_in_is_free": {"rev-vdW-DF2": [0.0, 0.0, 0.0], "r²SCAN+rVV10": [0.0, 0.0, 0.0], "optB88-vdW": [0.0, 0.0, 0.0], "RPBE": [-9.0, -8.2, -7.6], "range": [9.0, 8.2, 7.6], "range_without_RPBE": [0.0, 0.0, 0.0]}}}, "in_rev-vdW-DF2": {"apart": {"HCOOH*": "O to 2 Mo; C to 2 Mo; O to 1 Mo", "HCO*": "C to 3 Mo; O to 2 Mo", "OH*": "O to 3 Mo"}, "along_the_path": {"before": {"eV_against_the_top_on_the_structures_mesh": -0.17, "parting_C2–O4_Å": 1.48, "bonded": "O to 2 Mo (×2); C to 1 Mo"}, "top": {"eV_against_the_top_on_the_structures_mesh": 0.0, "parting_C2–O4_Å": 1.88, "bonded": "O to 2 Mo (×2); C to 1 Mo"}, "after": {"eV_against_the_top_on_the_structures_mesh": -1.69, "parting_C2–O4_Å": 3.3, "bonded": "O to 2 Mo; C to 3 Mo; O to 3 Mo"}}, "at_the_top": {"bonds_to_the_slab_Å": {"O1–Mo(s)": [2.22, 2.29], "C2–Mo(s)": [2.1], "O4–Mo(s)": [2.19, 2.21]}, "own_bonds_Å": {"O1–C2": 1.29, "C2–H3": 1.1, "O4–H5": 0.98}, "bader_charge_e": -0.87, "bader_charges_e": {"O1": -1.1, "C2": 0.6, "H3": 0.11, "O4": -1.06, "H5": 0.59}, "work_function_eV": {"the_layer_alone": 5.54, "with_it": 4.96}, "wavenumbers_cm-1": "287i 159 183 249 309 403 419 503 575 802 928 1119 1262 3018 3529", "to_the_nearest_spectators_Å": ["H5–F(l) 2.16", "O1–F(l) 2.84", "O1–F(l) 2.93"], "structure_Å": "O1 0.00 0.00 1.82; C2 0.99 -0.82 1.96; H3 1.21 -1.26 2.94; O4 2.52 0.24 1.76; H5 3.23 0.31 2.44; Mo(s) -0.47 1.47 0.13; Mo(s) 0.46 -1.09 -0.06; Mo(s) 2.21 1.49 -0.01; Mo(s) 3.07 -1.03 0.04; F(l) 5.21 0.10 1.59; F(l) -0.73 2.74 1.76; F(l) -1.81 -2.29 1.58"}}, "doubts": ["The barrier to getting through the layer from the gas has no estimate here, and may be what limits this step."], "run_times": ["a search for a fragment's layers with the learned potential PET-MAD (90 atoms): 5,253 s on 16 vCPUs (AMD EPYC).", "anneals by molecular dynamics, and relaxations with a learned potential, and not DFT (72 atoms): 98 s on one shared H100.", "relaxations with a learned potential, and not DFT (72 atoms): 1 s on one shared H100.", "rev-vdW-DF2 relaxation of a slab in our DFT code, 5 runs (72 atoms): 40 to 98 s each on 16 vCPUs (AMD EPYC).", "rev-vdW-DF2 single point on a slab in our DFT code, with a search for lower electronic states, 3 runs (72 to 77 atoms): 21 to 566 s each on 16 vCPUs (AMD EPYC, Intel Xeon).", "a search for a fragment's poses with the learned potential PET-MAD (69 atoms): 295 s on 16 vCPUs (AMD EPYC).", "a search for a step's saddles with the learned potential PET-MAD, 2 runs (69 to 77 atoms): 391 to 448 s each on 16 vCPUs (AMD EPYC, Intel Xeon).", "a search for a fragment's poses among spectators with the learned potential PET-MAD (77 atoms): 228 s on 16 vCPUs (AMD EPYC).", "rev-vdW-DF2 search for a saddle and its ends in our DFT code, with the learned potential PET-MAD choosing the steps (77 atoms): 2,955 s on 16 vCPUs (Intel Xeon).", "r²SCAN+rVV10 single point on a slab in our DFT code, with a search for lower electronic states, 2 runs (72 to 77 atoms): 111 to 330 s each on 16 vCPUs (AMD EPYC, Intel Xeon).", "optB88-vdW single point on a slab in our DFT code, with a search for lower electronic states, 2 runs (72 to 77 atoms): 48 to 71 s each on 16 vCPUs (AMD EPYC).", "RPBE single point on a slab in our DFT code, with a search for lower electronic states, 2 runs (72 to 77 atoms): 32 to 146 s each on 16 vCPUs (AMD EPYC, Intel Xeon).", "rev-vdW-DF2 force constants of an adsorbate by finite differences in our DFT code (77 atoms): 475 s on 16 vCPUs (AMD EPYC)."]}